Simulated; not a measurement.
{"formula": "Hf5CoSn3", "space_group": "P6_3/mcm", "property": "plasma frequency and Fermi velocity", "method": {"name": "r²SCAN", "program": "The DFT code and BoltzTraP2 26.3.1", "known_error": "In our tests on 28 metals, its plasma frequencies missed the measured ones by 13% in the median and were mostly too high, most of all in the magnets Fe and FeSn, at 1.7 and 2.6 times the measured."}, "notes": ["BoltzTraP2 interpolated the bands from 884 irreducible k-points. The sums over the Fermi surface are at 300 K, without spin–orbit coupling. The plasma frequency is Drude's, unscreened. All electrons are taken to have one mean free path λ, which isn't calculated. Correlations that make electrons heavier are left out.", "These are the figures of the magnetic order that is given, and can change much with that order.", "The remaining notes are on the crystal's structure and ground state.", "r²SCAN puts the magnetic metals Cr, Fe and Co too low in energy beside many of their compounds, so one that has been made can seem unstable, most of all where that element is among its competing phases.", "r²SCAN can give a metal moments that are too large, or that the real one lacks, and can choose the wrong order."], "values": {"plasma_frequency_eV": 2.84, "rms_fermi_velocity_1e5_m_per_s": 3.03, "resistivity_times_mean_free_path_1e-16_ohm_m2": 20.2, "lowest_plasma_frequency_eV": 1.9, "highest_plasma_frequency_eV": 4.12, "resistivity_times_mean_free_path_along_best_axis_1e-16_ohm_m2": 10.1, "resistivity_times_mean_free_path_along_worst_axis_1e-16_ohm_m2": 40.3, "spin_polarisation_of_current_percent": 3}, "structure": {"cell": {"a": 8.564, "c": 5.766}, "sites": [["Hf", "4d", "1/3", "2/3", 0], ["Hf", "6g", 0.2498, 0, 0.25], ["Co", "2b", 0, 0, 0], ["Sn", "6g", 0.6045, 0, 0.25]], "relaxed_in": "r²SCAN", "starting_structure": "a calculated one from the Materials Project"}, "ground_state": {"method": "r²SCAN", "program": "dft", "energy_above_hull_meV_per_atom": 18, "magnetic_order": "ferromagnetic"}, "notes_on_the_results": {"notes": ["The plasma frequency is 1.90 eV in the ab plane and 4.12 along c, with a root mean square of 2.84.", "The resistivity times λ is 40.3 × 10⁻¹⁶ Ω m² in the ab plane and 10.1 along c, with a harmonic mean of 20.2.", "The mean plasma frequency is 2.04 eV for the majority spin and 1.97 eV for the minority spin, which add in squares. In these sums the two spins have 0.31 and 0.38 states per eV and atom, with root-mean-square velocities of 3.26 and 2.84 × 10⁵ m/s. With one relaxation time, the current's spin polarisation is 3%, in favour of the majority spin."]}, "run_times": {"this_property": ["r²SCAN single point with band energies, 10 runs (18 atoms, 324 k-points, spin-polarised): from 55 s (bands at 35 k-points) to 5.8 min (bands at 320 k-points) on 16 vCPUs, summing to 29 min.", "BoltzTraP2, band interpolation and Boltzmann transport, 5 runs (18 atoms, 22 bands): from 6 s (35 irreducible k-points) to 15 s (884 irreducible k-points) on 4 vCPUs, summing to 43 s.", "Together these used 7.8 vCPU-hours."]}}